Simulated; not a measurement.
{"formula": "Pd2Pt2Cu5", "space_group": "P-1", "property": "orbital make-up of the electronic states", "method": {"name": "r²SCAN, with Löwdin's projections of the states", "program": "our DFT code", "known_error": "In our tests on 61 crystals, our DFT code and VASP agreed within 0.05 eV on a centre and 1 point on a share nine times in ten, but another choice of orbitals often changes a share by 10 to 60% of itself, and typically moves a centre by 0.1 eV, or by 0.3 for an early metal's d and 0.7 for a metal's p."}, "notes": ["Our DFT code projects the states on free atoms' orbitals, made orthogonal by Löwdin's method, and our own script averages over energy, so counts and shares are approximate.", "A shell's centre is the mean energy of the middle 80% of its filled states, over all its element's atoms, and its marks are the means around their 10% and 90% points. Its count includes its share of the bonds, so a formally empty shell has one too.", "Energies are from the Fermi level, and states are counted down to −12 eV. A shell may have gaps between its marks, so its centre is a mean and needn't be a level. Weight in a distant band can pull a mark far out, and the centre too.", "Densities of states are of both spins, and are converged to about 5%, except beside narrow peaks and in dips. Those at the Fermi level are averaged over about 0.1 eV, so beside a steep edge they take in its tail.", "The rest of the states lies in shells that aren't named, such as most elements' outer s, or in no orbital, as between the atoms. Most metals' empty p shells aren't projected on, so their neighbours' counts and shares take in part of that weight.", "These states are calculated without spin–orbit coupling, which would split Pt 5d."], "structure": {"cell": {"a": 4.583, "b": 4.593, "c": 6.998, "alpha": 70.94, "beta": 88.77, "gamma": 60.22}, "sites": [["Pd", "2i", 0.3318, 0.3313, 0.9999], ["Pt", "2i", 0.22, 0.8995, 0.6633], ["Cu", "1a", 0, 0, 0], ["Cu", "2i", 0.1131, 0.4438, 0.3362], ["Cu", "2i", 0.4462, 0.7701, 0.3358]], "relaxed_in": "r²SCAN", "starting_structure": "a calculated one from the Alexandria database"}, "values": {"filled_shells": {"Pd 4d": {"electrons_per_atom": 9.4, "centre_eV": -2.8, "lower_mark_eV": -5.0, "upper_mark_eV": -0.6}, "Pt 5d": {"electrons_per_atom": 9.2, "centre_eV": -3.09, "lower_mark_eV": -5.3, "upper_mark_eV": -0.6}, "Cu 3d": {"electrons_per_atom": 9.8, "centre_eV": -2.4, "lower_mark_eV": -4.2, "upper_mark_eV": -1.0}}, "states_at_the_fermi_level_per_eV_per_atom": 0.41, "mean_states_per_eV_per_atom_in_ranges_from_the_fermi_level": {"−1.5 to 0 eV": 1.52, "−0.3 to 0 eV": 0.64, "0 to 0.3 eV": 0.35, "0 to 1.5 eV": 0.3}, "shares_at_the_fermi_level_percent": {"Pd 4d": 27, "Pt 5d": 27, "Cu 3d": 20, "the rest": 26}, "states_at_the_fermi_level_per_eV_per_atom_of_its_element": {"Pd 4d": 0.51, "Pt 5d": 0.5, "Cu 3d": 0.15}}, "ground_state": {"method": "r²SCAN", "program": "our DFT code", "energy_above_hull_meV_per_atom": 27, "magnetic_order": "none"}, "notes_on_the_results": {"notes": ["Within 1.5 eV of the Fermi level the density of states, per eV and atom and averaged over about 0.1 eV, is highest (2.21) at the lower end of that range. Within 1.5 eV of the Fermi level it is lowest (0.26) at +0.90 eV."]}, "run_times": {"this_property": ["Our DFT code, r²SCAN single point with density of states (9 atoms, 540 k-points, 3,060-point k-mesh for the density of states): 97 s on 16 vCPUs (Intel Xeon)."]}}